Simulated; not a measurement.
{"formula": "SiS2", "space_group": "P2_1/c", "property": "band gap under pressure", "method": {"name": "r²SCAN+rVV10, from cells of slightly less and more volume with the shape and atoms relaxed, at 0 K", "program": "dft", "known_error": "In our tests of r²SCAN on nine mostly stiff crystals without moments, the gap's dE/d ln V was on average 1.0 eV from the measured one and its dE/dP 7 meV per GPa, though a soft crystal's error per GPa can be many times that."}, "notes": ["Its molecules, chains or layers are only weakly bound to one another, so the modulus, and any slope per GPa, is rough.", "The remaining notes are on the crystal's structure and ground state.", "The gap in r²SCAN+rVV10 is typically 20 to 30% too narrow, by our tests."], "structure": {"cell": {"a": 6.191, "b": 7.816, "c": 5.843, "beta": 103.74}, "sites": [["Si", "4e", 0.1223, 0.1352, 0.117], ["S", "4e", 0.2287, 0.6064, 0.5114], ["S", "4e", 0.252, 0.1412, 0.4902]], "relaxed_in": "r²SCAN+rVV10", "starting_structure": "a calculated one from the Materials Project"}, "values": {"gap_slope_with_pressure_meV_per_GPa": -208, "gap_slope_with_log_volume_eV": 3.51, "least_direct_gap_slope_with_log_volume_eV": 4.01, "hydrostatic_bulk_modulus_GPa": 16.9}, "ground_state": {"method": "r²SCAN+rVV10", "program": "dft", "energy_above_hull_meV_per_atom": 0, "band_gap_eV": 3.36, "magnetic_order": "none"}, "notes_on_the_results": {"notes": ["With 2% less and more volume (steps of 0.02 in ln V), and the shape and atoms relaxed, the pressure changes by +0.36 and −0.32 GPa, which is a bulk modulus of 16.9 GPa. Each 1% of volume changes a by 0.47%, b by 0.38% and c by 0.11%, and the angles too.", "The r²SCAN+rVV10 gap changes by −72 meV when squeezed and by +68 meV when stretched, so dE/d ln V is 3.51 eV and dE/dP is −207.8 meV per GPa.", "The least direct gap changes by −83 meV when squeezed and by +78 meV when stretched, so its dE/d ln V is 4.01 eV and its dE/dP is −237.5 meV per GPa."]}, "run_times": {"this_property": ["r²SCAN+rVV10 relaxation in a fixed cell, 9 runs (12 atoms, 150 k-points): from 6 s (1 step) to 20 s (5 steps) on 16 vCPUs, summing to 1.9 min.", "r²SCAN+rVV10 single point with band energies, 3 runs (12 atoms, 36 k-points, bands at 64 k-points): 4 to 10 s each on 16 vCPUs (AMD EPYC), summing to 18 s.", "Together these used 35 vCPU-minutes."]}}